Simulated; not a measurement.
{"series": "The A step (close-packed, with a square microfacet) between (111) terraces, on the (223) faces of fluorite crystals", "what_changes": "the crystal", "about": "These values are gathered from the members' own records, and the series may have further members that aren't given here. A pair of members is compared in the methods that have both. The methods disagree on it if two put it in opposite orders, each by more than any stated margin, and it's otherwise too close to tell if one is within that margin. Signs are counted likewise. A percentage is null where the mean size is within the margin. Agreement between methods doesn't show that they're right.", "quantities": [{"quantity": "the step's energy, in meV/Å, with its lowest ending and the chemical potentials midway", "methods_and_checks": ["Single points in VASP on PBEsol's structures, each stretched to the method's own bulk lattice, at 0 K and with no reconstruction. The slabs are about 18 Å thick, with 0.3 eV of smearing. The method missed our check against 13 measured step energies: r²SCAN+rVV10 was within 20% on Cu, Ag, Pt and Pb, but far off on TiN(111) and Nb(110). Its dipoles were 28% and 76% under two measured ones."], "members": [{"member": "CoSi₂", "r²SCAN+rVV10": 228.9, "PBEsol": 222.7, "RPBE": 215.4, "LDA": 234.0}, {"member": "NiSi₂", "r²SCAN+rVV10": 188.6, "PBEsol": 194.7, "RPBE": 146.8, "LDA": 204.4}], "agreement": {"margin": 3.0, "all methods": {"on_each_member's_sign": {"agree": 2, "disagree": 0}, "on_each_pair's_order": {"agree": 1, "disagree": 0}}, "PBEsol against r²SCAN+rVV10": {"on_each_member's_sign": {"agree": 2, "disagree": 0}, "on_each_pair's_order": {"agree": 1, "disagree": 0}, "mean_difference": -0.05, "mean_absolute_difference_as_percent_of_the_mean_size": 2.9, "mean_absolute_difference_in_changes_between_members_as_percent_of_their_mean_size": 30.5}, "RPBE against r²SCAN+rVV10": {"on_each_member's_sign": {"agree": 2, "disagree": 0}, "on_each_pair's_order": {"agree": 1, "disagree": 0}, "mean_difference": -27.6, "mean_absolute_difference_as_percent_of_the_mean_size": 13.2, "mean_absolute_difference_in_changes_between_members_as_percent_of_their_mean_size": 70.2}, "LDA against r²SCAN+rVV10": {"on_each_member's_sign": {"agree": 2, "disagree": 0}, "on_each_pair's_order": {"agree": 1, "disagree": 0}, "mean_difference": 10.5, "mean_absolute_difference_as_percent_of_the_mean_size": 5.0, "mean_absolute_difference_in_changes_between_members_as_percent_of_their_mean_size": 26.6}}}, {"quantity": "the step's dipole, in debye for each period, with its lowest ending and the chemical potentials midway", "methods_and_checks": ["Single points in VASP on PBEsol's structures, each stretched to the method's own bulk lattice, at 0 K and with no reconstruction. The slabs are about 18 Å thick, with 0.3 eV of smearing. The method missed our check against 13 measured step energies: r²SCAN+rVV10 was within 20% on Cu, Ag, Pt and Pb, but far off on TiN(111) and Nb(110). Its dipoles were 28% and 76% under two measured ones."], "members": [{"member": "CoSi₂", "r²SCAN+rVV10": 0.298, "PBEsol": 0.252, "RPBE": 0.216, "LDA": 0.26}, {"member": "NiSi₂", "r²SCAN+rVV10": -0.327, "PBEsol": -0.32, "RPBE": -0.248, "LDA": -0.352}], "agreement": {"margin": 0.02, "all methods": {"on_each_member's_sign": {"agree": 2, "disagree": 0}, "on_each_pair's_order": {"agree": 1, "disagree": 0}}, "PBEsol against r²SCAN+rVV10": {"on_each_member's_sign": {"agree": 2, "disagree": 0}, "on_each_pair's_order": {"agree": 1, "disagree": 0}, "mean_difference": -0.0195, "mean_absolute_difference_as_percent_of_the_mean_size": 8.5, "mean_absolute_difference_in_changes_between_members_as_percent_of_their_mean_size": 8.5}, "RPBE against r²SCAN+rVV10": {"on_each_member's_sign": {"agree": 2, "disagree": 0}, "on_each_pair's_order": {"agree": 1, "disagree": 0}, "mean_difference": -0.0015, "mean_absolute_difference_as_percent_of_the_mean_size": 25.8, "mean_absolute_difference_in_changes_between_members_as_percent_of_their_mean_size": 25.8}, "LDA against r²SCAN+rVV10": {"on_each_member's_sign": {"agree": 2, "disagree": 0}, "on_each_pair's_order": {"agree": 1, "disagree": 0}, "mean_difference": -0.0315, "mean_absolute_difference_as_percent_of_the_mean_size": 10.1, "mean_absolute_difference_in_changes_between_members_as_percent_of_their_mean_size": 2.1}}}]}